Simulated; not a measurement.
{"formula": "Eu2Zn(BO3)2", "space_group": "C2/m", "property": "Mössbauer parameters", "of": {"nucleus": "151Eu"}, "method": {"name": "r²SCAN", "program": "dft", "known_error": "In our tests its isomer shifts missed 26 measured ones by 1.3 mm/s on average, of a range of 14."}, "notes": ["The parameters are for atoms at rest. Velocities are for the γ ray of 21.54 keV. The coupling is eQVzz, for the ground level's tabulated quadrupole moment Q of +903 mb (Stone, IAEA, INDC(NDS)-0833, 2021).", "The isomer shift is against EuF₃, from the density at the nucleus by a straight line that is fitted to the measured shifts of 26 sites. It spreads the shifts of Eu(II) about half as widely again as they are measured. For Eu(III) it has held only in oxides and a fluoride. Beside Cl and Br, r²SCAN left that ion partly divalent, and its shift 4 mm/s too low. We haven't compared this nucleus's calculated couplings with measured ones.", "Spin–orbit coupling is left out, which can move the gradients at and beside Eu. In our tests it moved some heavy elements' by next to nothing, and Bi's in Bi₂Se₃ by over half.", "The gradients are those of the magnetic state, whose order, uneven filling of the orbitals or slight distortion can give a site a gradient or an asymmetry that the structure's symmetry forbids.", "The line was fitted to shifts from −13.6 to +0.8 mm/s, so one outside that range may be further off.", "The remaining notes are on the crystal's structure and ground state.", "r²SCAN can make the volume of a compound of divalent Eu 5% too small.", "r²SCAN puts europium's filled 4f states too high, so the real gap may be much wider than r²SCAN's.", "r²SCAN can choose the wrong magnetic order, or give one to a crystal that really has none."], "caution": "The crystal's structure or ground state is in some doubt; see the notes after the results.", "values": {"sites": {"Eu": {"isomer_shift_mm_per_s": -13.7, "quadrupole_coupling_mm_per_s": 10.49, "Vzz_1e21_V_per_m2": 8.35, "asymmetry": 0.33, "Vzz_axis": "at 77° to its shortest bond (to O)"}}}, "structure": {"cell": {"a": 9.147, "b": 5.111, "c": 6.065, "beta": 118.06}, "sites": [["Eu", "4i", 0.2064, 0, 0.6834], ["Zn", "2a", 0, 0, 0], ["B", "4i", 0.4433, 0, 0.2348], ["O", "4i", 0.2772, 0, 0.1607], ["O", "8j", 0.0308, 0.2675, 0.2734]], "relaxed_in": "r²SCAN", "starting_structure": "a calculated one from the Open Quantum Materials Database"}, "ground_state": {"method": "r²SCAN", "program": "dft", "energy_above_hull_meV_per_atom": 73, "magnetic_order": "ferromagnetic"}, "notes_on_the_results": {"notes": ["No hyperfine field is given, since in our tests at Eu and Gd its contact part was 3 to 8 times the whole measured field.", "The remaining notes are on the crystal's structure and ground state.", "Going by its formulas, the lowest mixture of competing phases holds more trivalent Eu than the crystal does. r²SCAN binds that ion too weakly, and so puts the crystal too low against that mixture."]}, "run_times": {"this_property": ["r²SCAN single point with electric field gradients (11 atoms, 360 k-points, spin-polarised): 18 s on 16 vCPUs (Intel Xeon)."]}}